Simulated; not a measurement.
{"molecule": "CuI", "what": "The cross section and rate for the ionisation of copper monoiodide by electrons, with its polarisability, in the gas", "formula": "CuI", "about": "Each species is calculated as one molecule in vacuum, in its lowest form found. Molecules are chosen to fill series, and some have never been made.", "series": ["The ions of MI, in the gas", "The ions of CuX, in the gas"], "method": {"structure": "The lowest form found of the neutral, a singlet, from starts that the learned potential OrbMol-v2 proposed. It was relaxed in ωB97X-D3(BJ), in PySCF.", "cross_section": "The binary-encounter-Bethe (BEB) model of Kim and Rudd (Phys. Rev. A 50, 3954), a formula with no fitted constant, on the binding and kinetic energies of Hartree–Fock orbitals from PySCF 2.15.1. Those are in def2-TZVP. The level with the largest share (91%) of the orbital that ωB97X-D3(BJ)'s ion lacks is moved to ωB97M-V's vertical ionisation energy, as is any that lies above that, and the others keep Hartree–Fock's energies, which are often too deep. The rates depend strongly on those levels, so they're rougher than the peak. It's the total over all the ions that a collision gives, but leaves out excitation followed by autoionisation. Orbitals of like energies are listed together. Atoms beyond Ne have that basis uncontracted, and SBKJC core potentials, after Huo and Kim (Chem. Phys. Lett. 319, 576). Ionisation from those cores is left out.", "on_G₀W₀'s_levels": "The same sum, on ωB97X-D3(BJ)'s orbitals in that basis, with their binding energies from PySCF's G₀W₀ (density-fitted, by analytic continuation), and with no level moved. Each estimates a band of the photoelectron spectrum, without spin–orbit coupling, though beyond about 20 eV a real band often breaks up into satellites. Levels that DFT puts deeper than 40 eV only keep DFT's energies, and are marked so. A level's make-up is Löwdin's, in the free atoms' orbitals.", "dipole_and_polarisability": "ωB97M-V without its VV10 term, in PySCF, with all electrons in x2c-TZVPPall and diffuse functions. The polarisability is the electronic part alone, from the dipole in small static fields."}, "checks_against_measurements": ["On 1 measured peak cross section of a transition metal's compound, BEB on Hartree–Fock's levels is off by 0.30 Å² (2.0%), but that is too few to judge. BEB on G₀W₀'s levels is off by 9.7%.", "The rates, and the cross sections away from the peak, aren't checked.", "On 23 measured first photoelectron bands of transition metals' compounds (mostly closed shells), G₀W₀ is off by a mean of 0.25 eV (2.6%) and at most 0.7 eV, which passes the limit of 5% that was set beforehand. Their deeper levels aren't checked.", "On 16 measured polarisabilities (of hydrides, halides, three metallocenes and OsO4), ωB97M-V is off by a mean of 0.31 Å³ (3.6%), which passes the limit of 6% that was set beforehand, as do its trends. It had no case like this one, so this counts as unchecked."], "vertical_ionisation_energy_eV": {"ωB97M-V": 8.76, "PBE0-D3(BJ)": 8.8, "r²SCAN-D4": 8.72, "B2GP-PLYP-D3(BJ)": 8.8, "CCSD(T)": 8.8}, "Hartree–Fock_orbitals_[binding_eV,kinetic_eV,electrons]": [[9.0, 18.9, 4, "moved to the ionisation energy"], [10.0, 26.8, 2], [14.8, 247.9, 10], [22.8, 12.8, 2], [93.2, 137.0, 6], [141.8, 72.0, 2]], "BEB_cross_section_Å²": {"10 eV": 0.611, "12 eV": 1.87, "15 eV": 3.47, "20 eV": 5.54, "30 eV": 7.8, "50 eV": 9.14, "70 eV": 9.14, "100 eV": 8.6, "200 eV": 6.81, "500 eV": 4.21, "1000 eV": 2.65}, "its_peak": {"eV": 59, "Å²": 9.21}, "BEB_rate_coefficient_for_Maxwellian_electrons_m³_per_s": {"kT = 2 eV": {"value": 8.3e-16, "with_the_methods'_highest_and_lowest_ionisation_energies": [8.1e-16, 8.4e-16]}, "kT = 3 eV": {"value": 4.9e-15, "with_the_methods'_highest_and_lowest_ionisation_energies": [4.8e-15, 5e-15]}, "kT = 5 eV": {"value": 2.3e-14, "with_the_methods'_highest_and_lowest_ionisation_energies": [2.3e-14, 2.3e-14]}, "kT = 10 eV": {"value": 8.9e-14, "with_the_methods'_highest_and_lowest_ionisation_energies": [8.8e-14, 8.9e-14]}}, "on_G₀W₀'s_levels": {"G₀W₀_levels_[binding_eV,kinetic_eV,electrons,make-up]": [[8.9, 38.0, 4, "91% I 5p"], [9.8, 80.2, 2, "55% I 5p, 25% Cu 3d"], [11.1, 257.5, 4, "100% Cu 3d"], [11.4, 230.6, 4, "92% Cu 3d"], [11.6, 179.0, 2, "71% Cu 3d, 26% I 5p"], [20.0, 11.9, 2, "93% I 5s"], [79.5, 136.8, 6, "100% Cu 3p", "DFT's"], [123.3, 71.8, 2, "100% Cu 3s", "DFT's"]], "BEB_cross_section_Å²": {"10 eV": 0.338, "12 eV": 1.19, "15 eV": 2.57, "20 eV": 4.31, "30 eV": 6.63, "50 eV": 8.4, "70 eV": 8.8, "100 eV": 8.68, "200 eV": 7.36, "500 eV": 4.78, "1000 eV": 3.07}, "its_peak": {"eV": 76, "Å²": 8.81}, "BEB_rate_coefficient_for_Maxwellian_electrons_m³_per_s": {"kT = 2 eV": 5.4e-16, "kT = 3 eV": 3.4e-15, "kT = 5 eV": 1.7e-14, "kT = 10 eV": 7.3e-14}, "agreement": "Its first level, at 8.95 eV, is 1% below ωB97M-V's vertical ionisation energy without its spin–orbit shift. Its peak is 4% below that on Hartree–Fock's levels, and its rate at kT = 3 eV is 30% below theirs."}, "in_ωB97M-V": {"dipole_moment_D": 4.72, "mean_polarisability_Å³": 9.05}, "atoms_in_ωB97X-D3(BJ)_Å": "Cu 0.000 0.000 0.000; I 0.063 0.877 2.197", "notes_on_the_results": {"doubts": ["The spin–orbit shift, which is only rough for a transition metal's ions, is 0.30 eV for the vertical ionisation energy."]}, "run_times": ["ωB97X-D3(BJ) relaxations of a neutral species, with its vibrations, and its single points in four functionals and with spin–orbit coupling, and its ions at that structure, its Hartree–Fock orbitals and its dipole in small fields, in PySCF (2 atoms): 173 s on 4 vCPUs (AMD EPYC).", "ωB97X-D3(BJ) single points of a neutral and its cation, with the neutral's Hartree–Fock orbitals and G0W0 levels, in PySCF (2 atoms): 64 s on 4 vCPUs (Intel Xeon)."]}